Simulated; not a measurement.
{"formula": "BeZnSi2P4", "space_group": "I-4", "property": "point defect", "of": {"defect": "Li on Zn's site"}, "method": {"name": "DD-RSH-CAM supercell at one k-point, with the atoms held where r²SCAN left them after a search in PBEsol, and corrected for its size", "program": "VASP 6.6.1, with our DFT code for the band gap and the permittivities, and pydefect 0.10.1 for the correction", "known_error": "Four deep acceptors' levels were 0.4 to 1.2 eV deeper than measured."}, "notes": ["Charges from +1 to −1 were calculated, in a supercell of 48 atoms whose images lie 9.8 Å apart. There, at one mean-value k-point, away from Γ, VASP relaxed eight defect structures with PBEsol, and then, with r²SCAN, the best at each charge that the defect held. A relaxation stops, often at its first step in the second functional, once it is predicted to gain under 4 meV more in the first or 8 meV in the second, and that gain is counted. One that runs out of steps may have up to 50 meV left. The size correction (after Kumagai and Oba) uses a static permittivity of 10.5 to 10.8 by axis.", "Only the nearest neighbours are listed, so longer bonds may be left out.", "A shallow level's depth isn't the hybrid's own, since the model takes its mass and permittivity from the study in r²SCAN.", "The remaining notes are on the crystal's structure and ground state.", "The gap in r²SCAN is typically 20 to 30% too narrow, by our tests."], "caution": "Some of these results are doubtful; see the notes after them.", "values": {"host_band_gap_eV": 2.01, "stable_charges": [0, -1], "transition_levels": [{"charges": "0/-1", "above_valence_band_eV": 0.07, "below_conduction_band_eV": 1.94, "kind": "shallow acceptor"}]}, "structure": {"cell": {"a": 5.242, "c": 10.356}, "sites": [["Be", "2a", 0, 0, 0], ["Zn", "2c", 0, 0.5, 0.25], ["Si", "2b", 0, 0, 0.5], ["Si", "2d", 0, 0.5, 0.75], ["P", "8g", 0.2372, 0.2519, 0.8803]], "relaxed_in": "r²SCAN", "starting_structure": "a calculated one from the Open Quantum Materials Database"}, "ground_state": {"method": "r²SCAN", "program": "our DFT code", "energy_above_hull_meV_per_atom": 10, "magnetic_order": "none"}, "notes_on_the_results": {"notes": ["VASP then ran DD-RSH-CAM on two of the defect's structures and on the perfect cell, with the atoms held. Those are the states that were stable in r²SCAN or might become so, and the hybrid hasn't tested any other charge. The valence-band top is the perfect cell's highest level, moved by r²SCAN's step from its k-point to the true top, and the gap of 2.0 eV is DD-RSH-CAM's by our DFT code. DD-RSH-CAM's share of exact exchange falls from 100% at short range to 11% at long range, which is the inverse of the crystal's electronic permittivity, and is half way between at 0.4 Å.", "As the Fermi level rises through the gap, the defect's charge goes from 0 to −1. (0/−1) is shallow: no deeper state of its hole was found, and a hydrogen-like model with a calculated band mass of 0.57 free-electron masses binds it by roughly 0.069 eV. No positive state was found to be stable in the gap.", "Counting from the valence-band top, the study from r²SCAN's energies, in HSE06's gap of 2.0 eV, has (0/−1) shallow, about 0.069 eV from the valence-band top by a hydrogen-like model.", "At a charge of −1, it has 4 P at 2.35 Å, where Zn had 4 P at 2.34 Å.", "In DD-RSH-CAM some of the charge is in a band at a charge of 0, so that state is left out.", "These further numbers aren't settled. A state at a charge of 0 isn't counted, since some of the charge is in a band. If it is counted, then by DD-RSH-CAM's own states, at 0 and −1, (0/−1) lies 0.35 eV above the valence-band top. The energy of so spread a hole depends on the cell. At its one k-point, the perfect crystal's highest filled level lies 0.16 eV below the valence-band top, and the hole gains up to 0.22 eV by exchange with itself."]}, "run_times": {"this_property": ["Our DFT code, r²SCAN DFPT permittivity and Born charges with their ground state (8 atoms, 5×5×5 k-mesh, further k-points of its own for the field's response): 10 s on 16 vCPUs (AMD EPYC).", "Our DFT code, RPA@r²SCAN dielectric matrix at one q-point with its ground state (8 atoms, 9 k-points, 1,277 empty bands, 150 eV screening cutoff): 25 s on 16 vCPUs (AMD EPYC).", "Our DFT code, DD-RSH-CAM single point (8 atoms, 75 k-points): 27 s on 16 vCPUs (AMD EPYC).", "Our DFT code, DD-RSH-CAM's screened stand-in single point with band energies (8 atoms, 75 k-points, bands at 4 k-points): 54 s on 16 vCPUs (AMD EPYC).", "Our DFT code, r²SCAN single point (8 atoms, 75 k-points): 6 s on 4 vCPUs (AMD EPYC).", "Our DFT code, HSE06 single point with band energies (8 atoms, 75 k-points, bands at 4 k-points): 61 s on 16 vCPUs (AMD EPYC).", "Our DFT code, r²SCAN single point with band energies (8 atoms, 128 k-points, bands at 4 k-points): 9 s on 4 vCPUs (AMD EPYC).", "Our DFT code, r²SCAN DFPT Γ-point phonons, permittivity and Born charges with their ground state (8 atoms, 5×5×5 k-mesh, further k-points of its own for the field's response): 15 s on 16 vCPUs (AMD EPYC).", "pydefect, finite-size charge corrections, 8 runs: 2 s each on 4 vCPUs (AMD EPYC), summing to 16 s.", "Its runs, timed or not, include those on the perfect crystal, and the semilocal search for the defect's structures."]}}